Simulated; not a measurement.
{"material": "amorphous SiO₂/largely crystalline HfO₂ with an oxide layer of 50% Sn and 50% Sr", "family": "dipole layers between amorphous silica and largely crystalline hafnia", "design": {"dopant": "Sr", "codopant": "Sn", "share": 50}, "added_cations_1e14_per_cm2": {"Sn": 3.63, "Sr": 3.63}, "method": "Learned potentials made this structure. NEP89 quenched the two films, and PET-MAD relaxed them, and then, with every mass set to 25 u, melted the middle of the stack at 5000 K, held it at 3200 K for 4.5 ps, cooled it to 1400 K in 9 ps and then to 100 K, and relaxed it. r²SCAN at 500 eV (PAW, Γ point, dipole correction) then relaxed it for up to 12 steps, towards 0.12 eV/Å. Atoms tagged 0 stayed where the potentials put them, and those tagged 2 moved as one body. The undoped stacks' and crystalline oxides' values were calculated beforehand in the DFT code, with the same PAW files. A threshold shift is the vacuum step of a blank, which is the same stack with a layer of HfO₂, less this stack's.", "check_against_measurements": "This method missed its check: for six elements, differences between mean shifts were 0.32 V off, where 0.25 was allowed and predicting no change gives 0.44. That supports a large change's direction, and not its size. The other quantities are unchecked. No measured shift was compared for Sn. Measured with Sr alone, in other stacks: the most negative of five caps of unknown dose (Kirsch et al., Applied Physics Letters, 2008), whose shifts were 0.25 to 0.6 V in size (Sivasubramani et al., VLSI Symposium 2007).", "limits": "There is no silicon channel, gate metal or fixed charge, and the layer was put at the interface by hand. The potentials have no explicit long-range electrostatics. PET-MAD's energies favour large dipoles more than r²SCAN's do, so it probably exaggerates differences between layers. The slab's free faces can set its gap. The melt's height is fixed by an assumed volume for each oxide, which the added thickness mostly repeats.", "note": "This is one small glass. Its step scatters from glass to glass by 0.6 to 1.2 V, depending on the layer, so only the mean of many is a prediction. A state's shares are as the DFT code divides it among the atoms, and another division would give other shares.", "zero_of_the_shifts": "The blank only adds HfO₂ to HfO₂, which should shift nothing, yet its vacuum step lies 0.26 ± 0.05 V from that of the stack with no layer, for an unknown cause. So the zero of these shifts is unsure by about that much, and those from the blank were mostly more negative than the measured ones.", "threshold_shift_of_all_cells_V": {"mean": -0.624, "standard_error": 0.077, "cells": 123, "mean_from_the_stack_with_no_layer": -0.378}, "r2SCAN": {"vacuum_step_hafnia_less_silica_eV": -1.691, "slab_gap_eV": 3.19, "highest_filled_state_shares": {"O": 0.95, "Si": 0.03, "Hf": 0.0, "Sr": 0.01, "Sn": 0.01}, "lowest_empty_state_shares": {"O": 0.59, "Si": 0.03, "Hf": 0.08, "Sr": 0.05, "Sn": 0.26}, "threshold_shift_V": -0.163, "largest_force_left_eV_per_angstrom": 0.101, "dopants": {"Sn": {"effective_coordination_number": 5.04, "oxygen_bond_angstrom": 2.023, "share_of_its_oxygens_on_Si": 0.35, "share_of_its_oxygens_on_Hf": 0.41}, "Sr": {"effective_coordination_number": 4.97, "oxygen_bond_angstrom": 2.489, "share_of_its_oxygens_on_Si": 0.25, "share_of_its_oxygens_on_Hf": 0.5}}, "Si_O_Si_bridges": 43, "oxygens_on_one_Si": 10, "O_O_bonds": 0}, "structure_from_the_learned_potentials": {"cell_angstrom": [10.5, 10.5, 29.0], "elements": "O O O O O O O O O O Si O O Si O Si O Si Si Si O O Si O Si Si O O O O O O O O O Si Si Si Si O O O O Si Si Si Si O O O O O O Si O Si Si Si O Si Si O O O Si O O O O O O O Hf O O Hf O O O Hf Hf O Hf O Hf Hf Hf Hf O Hf O O Hf O O O Hf Hf Hf O O O O O O O O O O O O Hf Hf O Hf Hf O O O Hf O O Hf O O O O O Hf O O O O O O Hf O O Hf O O O O Hf O Sr Sr O O O O Sn O O Sn O Sn O O O O Sn Sr Sr", "tags": "00000010100110011001011100111000000101111111001101010010101110101011111111121122221111221121212211222221111222121122121111112121212212212211222211111111111111111111", "positions_angstrom": [[5.554, 1.892, 6.145], [6.562, 4.452, 5.636], [10.26, 9.547, 7.582], [0.335, 1.472, 8.701], [4.855, 10.169, 7.509], [3.696, 0.195, 5.168], [8.406, 4.698, 11.832], [0.95, 10.071, 5.255], [0.307, 4.098, 11.976], [6.982, 8.707, 7.61], [5.445, 3.518, 6.439], [5.772, 7.403, 11.632], [4.602, 1.286, 11.545], [2.313, 3.588, 6.072], [0.058, 5.784, 7.848], [3.516, 7.248, 9.568], [1.248, 8.658, 12.599], [0.138, 5.9, 6.233], [1.889, 1.726, 8.304], [5.034, 8.799, 11.269], [4.656, 7.613, 8.414], [2.007, 7.045, 9.01], [10.136, 6.134, 16.6], [8.149, 3.765, 9.326], [2.177, 0.62, 5.628], [10.296, 10.442, 8.91], [6.141, 2.12, 13.667], [2.001, 0.578, 11.909], [9.074, 2.188, 11.267], [8.821, 9.131, 5.551], [3.919, 3.954, 5.981], [5.776, 3.847, 8.029], [0.394, 7.495, 5.883], [2.238, 0.575, 7.237], [6.264, 9.827, 5.369], [6.078, 1.638, 12.14], [7.304, 8.705, 5.996], [3.06, 1.591, 11.213], [0.849, 5.918, 9.268], [0.752, 6.887, 15.68], [8.856, 0.069, 9.691], [6.446, 5.507, 10.107], [3.539, 8.482, 10.634], [1.848, 4.368, 11.542], [7.601, 5.665, 6.079], [6.919, 4.729, 8.833], [8.714, 0.599, 11.236], [4.878, 9.507, 12.701], [7.612, 5.646, 7.701], [3.988, 5.926, 10.386], [9.173, 5.46, 5.632], [9.885, 10.418, 12.156], [2.057, 3.175, 7.62], [10.387, 9.056, 6.039], [0.753, 9.702, 10.039], [5.102, 0.3, 6.025], [5.38, 5.863, 11.283], [5.566, 8.991, 8.375], [1.682, 4.672, 9.937], [0.89, 9.9, 11.664], [8.067, 3.38, 10.878], [7.103, 7.134, 5.542], [0.09, 4.746, 17.349], [1.957, 2.213, 5.206], [9.875, 5.431, 11.83], [1.336, 4.87, 5.722], [5.784, 9.445, 9.936], [10.055, 6.349, 13.138], [2.781, 3.082, 11.84], [10.229, 6.23, 10.439], [2.834, 1.622, 9.61], [6.58, 2.87, 11.189], [4.777, 3.06, 18.372], [8.279, 2.491, 16.192], [8.42, 7.03, 20.16], [1.35, 7.261, 22.299], [6.695, 8.379, 14.781], [5.946, 5.165, 15.399], [8.349, 5.896, 23.775], [10.1, 4.596, 23.404], [4.852, 2.012, 22.302], [4.852, 5.893, 23.771], [10.201, 5.738, 19.721], [8.31, 1.78, 20.06], [1.382, 3.184, 18.114], [8.366, 8.437, 18.664], [6.598, 9.845, 23.401], [6.602, 4.6, 23.402], [6.843, 6.937, 18.104], [6.554, 0.37, 19.741], [6.598, 8.372, 22.009], [4.518, 2.33, 16.408], [1.349, 2.01, 22.303], [9.82, 9.716, 17.944], [1.348, 8.701, 23.824], [8.347, 0.643, 23.779], [4.793, 8.316, 18.421], [10.095, 0.557, 19.676], [10.097, 9.847, 23.402], [3.1, 3.122, 22.018], [10.1, 3.122, 22.016], [8.346, 8.702, 23.821], [4.853, 3.452, 23.828], [6.486, 4.18, 18.074], [1.332, 9.753, 19.535], [4.916, 7.01, 20.028], [4.81, 4.545, 19.89], [4.846, 0.643, 23.774], [10.1, 8.372, 22.012], [3.099, 8.374, 22.012], [2.945, 1.781, 18.327], [8.349, 7.26, 22.297], [3.032, 5.715, 19.629], [10.116, 2.017, 18.197], [4.848, 7.261, 22.297], [3.101, 4.596, 23.404], [1.301, 1.72, 20.198], [1.35, 5.892, 23.772], [3.375, 9.786, 17.938], [6.61, 5.534, 19.638], [10.098, 7.133, 17.996], [1.263, 4.462, 19.751], [1.423, 8.695, 17.831], [1.29, 6.957, 20.225], [8.35, 3.453, 23.829], [8.368, 9.773, 20.095], [10.097, 5.844, 21.816], [6.662, 9.457, 18.159], [8.35, 2.01, 22.304], [4.828, 9.746, 19.981], [1.349, 3.45, 23.832], [3.092, 0.594, 21.818], [4.83, 1.792, 20.114], [3.1, 5.845, 21.818], [10.095, 0.594, 21.819], [3.079, 0.389, 19.773], [4.849, 8.701, 23.825], [6.597, 0.595, 21.818], [8.136, 2.909, 18.148], [2.901, 7.284, 18.295], [1.346, 0.642, 23.776], [6.601, 5.845, 21.814], [6.602, 3.123, 22.015], [3.098, 9.848, 23.402], [8.646, 6.065, 15.977], [10.162, 0.93, 15.886], [7.624, 4.095, 14.217], [1.504, 9.94, 16.285], [3.122, 4.352, 18.014], [7.222, 0.451, 11.86], [2.304, 5.503, 12.62], [6.668, 6.808, 16.043], [4.24, 10.383, 15.196], [3.252, 7.23, 14.351], [3.041, 0.871, 16.398], [4.898, 7.794, 16.484], [4.666, 8.59, 14.488], [8.528, 4.546, 19.463], [1.594, 2.306, 16.165], [5.405, 4.96, 12.562], [6.519, 1.642, 18.168], [1.402, 7.025, 13.677], [6.383, 0.874, 15.724], [4.038, 4.319, 14.322]]}, "structure_after_r2SCAN": {"cell_angstrom": [10.5, 10.5, 29.0], "elements": "O O O O O O O O O O Si O O Si O Si O Si Si Si O O Si O Si Si O O O O O O O O O Si Si Si Si O O O O Si Si Si Si O O O O O O Si O Si Si Si O Si Si O O O Si O O O O O O O Hf O O Hf O O O Hf Hf O Hf O Hf Hf Hf Hf O Hf O O Hf O O O Hf Hf Hf O O O O O O O O O O O O Hf Hf O Hf Hf O O O Hf O O Hf O O O O O Hf O O O O O O Hf O O Hf O O O O Hf O Sr Sr O O O O Sn O O Sn O Sn O O O O Sn Sr Sr", "tags": "00000010100110011001011100111000000101111111001101010010101110101011111111121122221111221121212211222221111222121122121111112121212212212211222211111111111111111111", "positions_angstrom": [[5.554, 1.892, 6.145], [6.562, 4.452, 5.636], [10.26, 9.547, 7.582], [0.335, 1.472, 8.701], [4.855, 10.169, 7.509], [3.696, 0.195, 5.168], [8.397, 4.728, 11.788], [0.95, 10.071, 5.255], [0.291, 4.157, 11.996], [6.982, 8.707, 7.61], [5.445, 3.518, 6.439], [5.695, 7.394, 11.656], [4.592, 1.388, 11.511], [2.313, 3.588, 6.072], [0.058, 5.784, 7.848], [3.497, 7.239, 9.527], [1.283, 8.799, 12.556], [0.138, 5.9, 6.233], [1.889, 1.726, 8.304], [4.994, 8.791, 11.222], [4.656, 7.613, 8.414], [1.993, 7.05, 8.972], [9.938, 6.541, 16.389], [8.171, 3.784, 9.299], [2.177, 0.62, 5.628], [10.296, 10.442, 8.91], [6.243, 2.114, 13.583], [1.969, 0.706, 11.888], [9.086, 2.201, 11.239], [8.821, 9.131, 5.551], [3.919, 3.954, 5.981], [5.776, 3.847, 8.029], [0.394, 7.495, 5.883], [2.238, 0.575, 7.237], [6.264, 9.827, 5.369], [6.087, 1.663, 12.067], [7.304, 8.705, 5.996], [3.057, 1.693, 11.194], [0.835, 5.937, 9.248], [0.614, 7.266, 15.528], [8.847, 0.068, 9.658], [6.438, 5.524, 10.101], [3.508, 8.463, 10.596], [1.818, 4.439, 11.513], [7.601, 5.665, 6.079], [6.919, 4.729, 8.833], [8.696, 0.616, 11.185], [4.798, 9.617, 12.57], [7.612, 5.646, 7.701], [3.957, 5.908, 10.339], [9.173, 5.46, 5.632], [9.866, 10.469, 12.126], [2.057, 3.175, 7.62], [10.387, 9.056, 6.039], [0.771, 9.737, 10.027], [5.102, 0.3, 6.025], [5.33, 5.854, 11.249], [5.566, 8.991, 8.375], [1.637, 4.676, 9.908], [0.881, 10.017, 11.63], [8.091, 3.396, 10.845], [7.103, 7.134, 5.542], [-0.152, 5.145, 17.139], [1.957, 2.213, 5.206], [9.85, 5.478, 11.805], [1.336, 4.87, 5.722], [5.782, 9.434, 9.928], [9.995, 6.446, 13.078], [2.766, 3.177, 11.823], [10.222, 6.267, 10.418], [2.842, 1.659, 9.597], [6.597, 2.902, 11.13], [4.581, 3.51, 18.098], [8.062, 2.882, 15.988], [8.21, 7.498, 19.898], [1.129, 7.74, 22.015], [6.534, 8.832, 14.68], [5.746, 5.582, 15.241], [8.129, 6.375, 23.49], [9.879, 5.076, 23.119], [4.631, 2.491, 22.018], [4.631, 6.372, 23.487], [9.996, 6.185, 19.458], [8.103, 2.239, 19.789], [1.179, 3.588, 17.896], [8.155, 8.888, 18.399], [6.377, 10.324, 23.117], [6.382, 5.079, 23.118], [6.679, 7.375, 17.86], [6.341, 0.817, 19.481], [6.378, 8.852, 21.725], [4.34, 2.735, 16.125], [1.128, 2.49, 22.019], [9.612, 10.141, 17.672], [1.128, 9.18, 23.54], [8.127, 1.122, 23.494], [4.565, 8.765, 18.179], [9.89, 0.993, 19.392], [9.877, 10.326, 23.118], [2.88, 3.601, 21.733], [9.879, 3.602, 21.731], [8.126, 9.181, 23.537], [4.632, 3.932, 23.544], [6.295, 4.624, 17.829], [1.12, 10.224, 19.259], [4.711, 7.467, 19.763], [4.593, 5.004, 19.602], [4.626, 1.122, 23.49], [9.879, 8.851, 21.728], [2.879, 8.853, 21.728], [2.76, 2.207, 18.034], [8.129, 7.74, 22.012], [2.816, 6.158, 19.347], [9.914, 2.432, 17.922], [4.628, 7.74, 22.013], [2.88, 5.076, 23.12], [1.095, 2.204, 19.891], [1.13, 6.371, 23.488], [3.166, 10.223, 17.674], [6.412, 5.987, 19.376], [9.883, 7.563, 17.75], [1.068, 4.921, 19.492], [1.197, 9.139, 17.562], [1.064, 7.429, 19.942], [8.13, 3.933, 23.544], [8.158, 10.234, 19.821], [9.876, 6.323, 21.532], [6.439, 9.907, 17.897], [8.129, 2.489, 22.019], [4.614, 10.205, 19.731], [1.128, 3.929, 23.547], [2.872, 1.074, 21.533], [4.601, 2.258, 19.841], [2.879, 6.325, 21.533], [9.875, 1.073, 21.534], [2.875, 0.84, 19.496], [4.629, 9.18, 23.541], [6.376, 1.074, 21.533], [7.937, 3.358, 17.913], [2.684, 7.734, 18.038], [1.126, 1.121, 23.492], [6.381, 6.324, 21.53], [6.382, 3.602, 21.73], [2.878, 10.327, 23.118], [8.472, 6.5, 15.732], [9.961, 1.425, 15.545], [7.272, 4.311, 14.025], [1.287, 10.4, 16.038], [2.907, 4.786, 17.735], [7.197, 0.461, 11.761], [2.237, 5.645, 12.53], [6.532, 7.204, 15.822], [4.007, 10.739, 14.942], [3.164, 7.397, 14.241], [2.834, 1.309, 16.105], [4.708, 8.158, 16.292], [4.456, 8.898, 14.369], [8.319, 5.0, 19.234], [1.415, 2.775, 15.909], [5.312, 4.928, 12.519], [6.304, 2.096, 17.933], [1.316, 7.167, 13.574], [6.219, 1.056, 15.66], [3.783, 4.722, 14.362]]}, "run_times": ["melt and quench of 2 cells with the learned potential PET-MAD, 64 runs (164 atoms): 2,154 to 6,388 s each on 4 vCPUs (AMD EPYC, Intel Xeon).", "r²SCAN relaxation, 127 runs (164 atoms): 113 to 1,072 s each on 16 vCPUs (AMD EPYC, Intel Xeon).", "HSE06 single point, 3 runs (164 atoms): 432 to 1,224 s each on 16 vCPUs (AMD EPYC, Intel Xeon)."]}